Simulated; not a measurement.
{"formula": "ErAu2", "space_group": "I4/mmm", "property": "plasma frequency and Fermi velocity", "method": {"name": "r²SCAN", "program": "Our DFT code and BoltzTraP2 26.3.1", "known_error": "In our tests on 28 metals, its plasma frequencies missed the measured ones by 13% in the median and were mostly too high, most of all in the magnets Fe and FeSn, at 1.7 and 2.6 times the measured."}, "notes": ["BoltzTraP2 interpolated the bands from 330 irreducible k-points. The sums over the Fermi surface are at 300 K, without spin–orbit coupling. The plasma frequency is Drude's, unscreened. All electrons are taken to have one mean free path λ, which isn't calculated. Correlations that make electrons heavier are left out.", "The remaining notes are on the crystal's structure and ground state.", "Er is calculated as trivalent, with its 4f electrons held in the core, so their moment and levels are left out. Its PAW file is pslibrary's, regenerated with an added f projector that was set by agreement with VASP.", "The ground state's values with spin–orbit coupling are our DFT code's without it, plus the changes that VASP finds in r²SCAN, since our DFT code can't add it with our PAW files that hold 4f electrons in the core."], "structure": {"cell": {"a": 3.686, "c": 8.933}, "sites": [["Er", "2a", 0, 0, 0], ["Au", "4e", 0, 0, 0.3354]], "relaxed_in": "r²SCAN", "starting_structure": "a measured one from the Crystallography Open Database"}, "values": {"plasma_frequency_eV": 5.18, "rms_fermi_velocity_1e5_m_per_s": 8.04, "resistivity_times_mean_free_path_1e-16_ohm_m2": 15.5, "lowest_plasma_frequency_eV": 5.1, "highest_plasma_frequency_eV": 5.35, "resistivity_times_mean_free_path_along_best_axis_1e-16_ohm_m2": 13.7, "resistivity_times_mean_free_path_along_worst_axis_1e-16_ohm_m2": 16.5}, "ground_state": {"method": "r²SCAN", "program": "our DFT code", "energy_above_hull_meV_per_atom": 0, "magnetic_order_without_4f_moments": "none"}, "notes_on_the_results": {"notes": ["The plasma frequency is 5.10 eV in the ab plane and 5.35 along c, with a root mean square of 5.18.", "The resistivity times λ is 16.5 × 10⁻¹⁶ Ω m² in the ab plane and 13.7 along c, with a harmonic mean of 15.5."]}, "run_times": {"this_property": ["Our DFT code, r²SCAN single point with band energies, 3 runs (3 atoms, 864 k-points): from 6 s (bands at 117 k-points) to 13 s (bands at 320 k-points) on 4 vCPUs (AMD EPYC), summing to 29 s.", "BoltzTraP2, band interpolation and Boltzmann transport, 2 runs (3 atoms, 3 bands): 9 s (117 irreducible k-points) and 9 s (330 irreducible k-points) on 4 vCPUs (Intel Xeon).", "Together these used 3.1 vCPU-minutes."]}}